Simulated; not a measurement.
{"formula": "Ba4GaSbO8", "space_group": "Cmmm", "property": "vacancy", "of": {"defect": "O vacancy", "site": ["O", "8o", 0.2566, 0, 0.2563], "charge": 0}, "method": {"name": "r²SCAN supercell, relaxed in a fixed cell", "program": "dft", "known_error": "In 25 pure metals the vacancy's energy was 0.3 eV from the measured one on average and up to 1.1 eV off, and O's in twelve oxides 0.8 eV and up to 1.9; no alloy or metallic compound was checked, and of magnetic compounds only two oxides, whose O vacancies were 0.3 and 0.9 eV too high."}, "notes": ["It is in a supercell of 84 atoms that repeats every 11.6 Å.", "In the compound the chemical potential of O is at most its element's, and wherever it is lower, the vacancy costs less by as much.", "Only the neutral defect was calculated, though in a crystal with a gap a charged one may cost less.", "An element's sites are numbered in the order in which the structure lists them.", "The values leave out spin–orbit coupling.", "The remaining notes are on the crystal's structure and ground state.", "The gap in r²SCAN is typically 20 to 30% too narrow, by our tests."], "values": {"formation_energy_with_its_atom_put_in_its_element_eV": 3.9, "the_same_with_no_atom_moved_eV": 4.76, "element_as": "O₂ molecules", "change_of_net_moment_muB": 0.0}, "structure": {"cell": {"a": 5.8, "b": 13.136, "c": 5.794}, "sites": [["Ba", "4i", 0, 0.3535, 0], ["Ba", "4j", 0, 0.1435, 0.5], ["Ga", "2a", 0, 0, 0], ["Sb", "2c", 0.5, 0, 0.5], ["O", "4i", 0, 0.1468, 0], ["O", "4j", 0, 0.347, 0.5], ["O", "8o", 0.2566, 0, 0.2563]], "relaxed_in": "r²SCAN", "starting_structure": "a calculated one, made by putting other elements into a structure from the Materials Project or the Crystallography Open Database and relaxing it with the learned potential PET-OMat"}, "ground_state": {"method": "r²SCAN", "program": "dft", "energy_above_hull_meV_per_atom": 0, "magnetic_order": "none"}, "notes_on_the_results": {"notes": ["Of the sites that DFT relaxed, the cheapest is O3.", "Relaxing moves the nearest atoms: 1 Sb by 0.15 Å inwards; 1 Ga by 0.14 Å outwards.", "The crystal's gap in r²SCAN is 3.37 eV, and the vacancy leaves 2.0 electrons in it, about 1.1 eV above the valence band.", "A learned potential (PET-OMat) gave DFT its first guesses, and found no other low minimum by pushing the atoms around this vacancy. Also relaxed: O2, 0.60 eV higher (its largest move is Sb's 0.16 Å and its highest filled level lies about 1.0 eV above the valence band); O1, 1.42 eV higher (its largest move is Ga's 0.11 Å and its highest filled level lies about 2.0 eV above the valence band)."]}, "run_times": {"this_property": ["The learned potential PET-OMat, relaxations of a supercell with a vacancy (83 atoms, 3 defect positions): 51 s on 16 vCPUs (Intel Xeon).", "r²SCAN relaxation in a fixed cell, 4 runs (8 k-points): from 33 s to 48 s (both of those: 83 atoms, 7 steps) on 16 vCPUs (AMD EPYC), summing to 2.7 min.", "r²SCAN single point, 10 runs (83 atoms): from 18 s (8 k-points) to 1.9 min (8 k-points, spin-polarised) on 16 vCPUs, summing to 7.5 min.", "r²SCAN single point, 2 runs (14 atoms): 9 s (48 k-points) and 12 s (96 k-points) on 4 vCPUs (AMD EPYC).", "Together these used 3.0 vCPU-hours.", "Its runs, timed or not, include those on the perfect crystal, but not any shared ones behind its element's energy."]}}